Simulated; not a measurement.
{"formula": "P2O5", "space_group": "Fdd2", "property": "spin–orbit splittings at the band edges", "method": {"name": "r²SCAN with spin–orbit coupling", "program": "dft", "known_error": "In our tests on 11 semiconductors with no atom heavier than tellurium, r²SCAN's split-off energies were typically 5% under the measured ones (in Carrier and Wei, arXiv:cond-mat/0403409), while its gaps are usually too narrow, and its spin splittings have had only one test against measurement (Sakano et al., arXiv:1205.3005)."}, "notes": ["The bands, and so the gap, were made self-consistent with spin–orbit coupling, with no atom moved.", "The remaining notes are on the crystal's structure and ground state.", "A real form can lie above another if it is made at high pressure or temperature. DFT can also misrank two forms, as r²SCAN puts rutile above anatase, and hcp Co above bcc.", "The gap in r²SCAN is typically 20 to 30% too narrow, by our tests."], "values": {"r²SCAN_gap_without_the_coupling_eV": 6.42, "r²SCAN_gap_with_the_coupling_eV": 6.42, "valence_top_at": "Γ", "conduction_bottom_at": "Γ", "valence_spin_splitting_meV": 0, "valence_spin_splitting_coefficient_α_eV_Å": "under 0.05", "conduction_spin_splitting_meV": 0, "conduction_spin_splitting_coefficient_α_eV_Å": "under 0.05"}, "measured": ["Measured on P2O5 (amorphous): optical gap 8.6 eV (UV absorption edge)."], "structure": {"cell": {"a": 8.137, "b": 16.367, "c": 5.321}, "sites": [["P", "16b", 0.0802, 0.0753, 0], ["O", "8a", 0, 0, 0.1431], ["O", "16b", 0.071, 0.3637, 0.4746], ["O", "16b", 0.0842, 0.3062, 0.0188]], "relaxed_in": "r²SCAN", "starting_structure": "a calculated one from the Materials Project"}, "ground_state": {"method": "r²SCAN", "program": "dft", "energy_above_hull_meV_per_atom": 7, "magnetic_order": "none"}, "notes_on_the_results": {"notes": ["Without the coupling, neither edge is a threefold level that lies clear of the other bands, so no split-off energy is given.", "Spins at the valence edge: the band's two branches lie within 1 meV of each other. Near Γ they have no splitting that is linear in k, or one with a coefficient under 0.05 eV Å.", "Spins at the conduction edge: the band's two branches lie within 1 meV of each other. Near Γ they have no splitting that is linear in k, or one with a coefficient under 0.05 eV Å.", "The remaining notes are on the crystal's structure and ground state.", "The crystal's relaxation began in space group P1 with 14 atoms in the primitive cell, and ended within 0.03 Å of the higher symmetry of space group Fdd2.", "The crystal lies 7 meV per atom above another structure of this formula, a measured one (COD 2003536) in space group Pnma, whose strongest bonds, judged by their lengths, form layers."]}, "run_times": {"this_property": ["r²SCAN+SOC single point with band energies (14 atoms, 48 k-points, with a search for the band edges over many further k-points): 30 s on 16 vCPUs (Intel Xeon)."]}}